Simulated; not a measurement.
{"formula": "LiSrAl3N4", "space_group": "P-1", "property": "the gap and the moments in a hybrid functional", "method": {"name": "a hybrid functional, starting from the crystal as relaxed in r²SCAN", "program": "dft", "settings": {"hybrid": "r2SCANh"}, "run_in": "r²SCANh", "as_run": ["The DFT code calculated the crystal as relaxed in r²SCAN, with no atom moved, in r²SCANh, which has 10% exact exchange at every range, with the rest of exchange and correlation from r²SCAN."], "in_general": "Bands and any moments are made self-consistent in the hybrid from the ground state's magnetic order, with atoms held and without spin–orbit coupling. The less a crystal screens, the more exact exchange it needs. In our tests against 125 nonmagnetic solids' measured gaps, HSE06 was mostly nearer where PBE0 gave under 5 eV, which averaged 0.5 too wide. PBE0 was nearer above. Beyond 6.5 eV both fell short. The DFT code gives the levels and the moments, and our own scripts find the band edges among them."}, "notes": ["The DFT code calculated the crystal as relaxed in r²SCAN, with no atom moved, in r²SCANh, which has 10% exact exchange at every range, with the rest of exchange and correlation from r²SCAN."], "values": {"band_gap_by_r²SCANh_in_eV": 4.13}, "structure": {"cell": {"a": 5.838, "b": 7.473, "c": 9.917, "alpha": 83.63, "beta": 76.83, "gamma": 79.59}, "sites": [["Li", "2i", 0.0313, 0.1738, 0.3881], ["Li", "2i", 0.2897, 0.3203, 0.8552], ["Sr", "2i", 0.4762, 0.1159, 0.1283], ["Sr", "2i", 0.4957, 0.366, 0.3727], ["Al", "2i", 0.031, 0.939, 0.1244], ["Al", "2i", 0.0524, 0.4543, 0.6232], ["Al", "2i", 0.0635, 0.7035, 0.8669], ["Al", "2i", 0.3216, 0.057, 0.6003], ["Al", "2i", 0.325, 0.5597, 0.1019], ["Al", "2i", 0.3318, 0.7915, 0.3525], ["N", "2i", 0.1144, 0.4171, 0.2202], ["N", "2i", 0.1263, 0.145, 0.9957], ["N", "2i", 0.1507, 0.6324, 0.4716], ["N", "2i", 0.1589, 0.9093, 0.7387], ["N", "2i", 0.3018, 0.7908, 0.1674], ["N", "2i", 0.331, 0.2952, 0.6438], ["N", "2i", 0.3373, 0.0228, 0.4117], ["N", "2i", 0.3488, 0.5686, 0.9075]], "relaxed_in": "r²SCAN", "starting_structure": "a calculated one from the Materials Project"}, "notes_on_the_results": {"notes": ["Band gap (r²SCANh): 4.13 eV, indirect, from a point near k = (0.13, 0.33, 0.5) to the zone-boundary point k = (0.5, 0.5, 0.5). The least direct gap is 4.37 eV, at a point near k = (0.22, 0.39, 0.54). r²SCAN's own gap is 3.45 eV, and its least direct gap is 3.65 eV. Here k is in the reciprocal axes of the conventional cell."]}, "run_times": {"this_calculation": ["r²SCANh single point with band energies (36 atoms, 18 k-points, bands at 8 k-points): 52 s on 16 vCPUs (Intel Xeon)."]}}